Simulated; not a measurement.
{"formula": "NaScIn2Br6", "space_group": "R3", "property": "spin–orbit splittings at the band edges", "method": {"name": "r²SCAN with spin–orbit coupling", "program": "dft", "known_error": "In our tests on 11 semiconductors with no atom heavier than tellurium, r²SCAN's split-off energies were typically 5% under the measured ones (in Carrier and Wei, arXiv:cond-mat/0403409), while its gaps are usually too narrow, and its spin splittings have had only one test against measurement (Sakano et al., arXiv:1205.3005)."}, "notes": ["The bands, and so the gap, were made self-consistent with spin–orbit coupling, with no atom moved.", "Coordinates of k are in the reciprocal axes of the conventional cell.", "The remaining notes are on the crystal's structure and ground state.", "The gap of a halide in r²SCAN+rVV10 is typically 25 to 35% too narrow, by our tests."], "values": {"r²SCAN_gap_without_the_coupling_eV": 2.74, "r²SCAN_gap_with_the_coupling_eV": 2.73, "valence_top_at": "zone-boundary point k = (0, 0, 1.5)", "conduction_bottom_at": "Γ", "valence_spin_splitting_meV": 0, "valence_spin_splitting_coefficient_α_eV_Å": 0.06, "conduction_spin_splitting_meV": 0}, "structure": {"cell": {"a": 7.705, "c": 18.065}, "sites": [["Na", "3a", 0, 0, 0], ["Sc", "3a", 0, 0, 0.4968], ["In", "3a", 0, 0, 0.2663], ["In", "3a", 0, 0, 0.7702], ["Br", "9b", 0.0149, 0.4327, 0.2429], ["Br", "9b", 0.0994, 0.7379, 0.076]], "relaxed_in": "r²SCAN+rVV10", "starting_structure": "a calculated one from the Alexandria database"}, "ground_state": {"method": "r²SCAN+rVV10", "program": "dft", "energy_above_hull_meV_per_atom": 21, "magnetic_order": "none"}, "notes_on_the_results": {"notes": ["Without the coupling, the conduction edge at Γ has three levels within 41 meV. With it, the second pair of levels there lies under 1 meV higher than the first, and the third 43 meV higher. The closest fit to one threefold level has a split-off energy of 1.2 meV. That doesn't count as a value, since unrelated levels can fit so small an energy by chance.", "Without the coupling, the valence edge isn't a threefold level that lies clear of the other bands, so it gets no split-off energy.", "Spins at the valence edge: the band's two branches lie within 1 meV of each other. Near the zone-boundary point k = (0, 0, 1.5) they part by 2αk, with a linear coefficient α of 0.06 eV Å along [0 0 1] and under 0.05 across it. The spins point towards the point or away from it, in a radial pattern. Their component along any one axis makes up at most 82% of their squared length, with each direction of k weighted by its splitting squared. Rashba's pattern makes up 13% of the spins' squared length, with the same weights.", "Spins at the conduction edge: the band's two branches lie within 1 meV of each other. At Γ the level is fourfold, or nearly, so no one linear coefficient describes it."]}, "run_times": {"this_property": ["r²SCAN single point, 2 runs (10 atoms): 11 s (3×3×3 k-mesh) and 18 s (5×5×5 k-mesh) on 4 vCPUs (Intel Xeon).", "r²SCAN single point with band energies, 2 runs (10 atoms, 3×3×3 k-mesh): 20 s (bands at 23 k-points) and 23 s (bands at 47 k-points) on 4 vCPUs (Intel Xeon).", "r²SCAN+SOC single point with band energies (10 atoms, 3×3×3 k-mesh, with a search for the band edges over many further k-points): 41 s on 16 vCPUs (Intel Xeon).", "Together these used 16 vCPU-minutes."]}}